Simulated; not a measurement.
{"formula": "LaAu2Ga2", "space_group": "P4/nmm", "property": "Bader charges", "method": {"name": "r²SCAN, with Bader's analysis of the density", "program": "our DFT code", "known_error": "In our tests on over 100 crystals, our DFT code's and VASP's mean charges of an element differed by 0.01 e in the median, and by about 0.3 e at most, in perchlorates, where our DFT code's match a calculation with all the electrons."}, "notes": ["Sites are numbered by element in the order of the structure's list, and are given only where an element's atoms differ by 0.05 e or more.", "A Bader charge is not an oxidation state: in a salt it's usually smaller, and in an alloy it also counts how the atoms share the space.", "Our own script averages the atoms' charges, and gives any maximum of the density on a bond between two like atoms of a non-metal or metalloid to those atoms.", "Electrons between the atoms, as in an electride, count as an atom's unless the density has a maximum there.", "The values leave out spin–orbit coupling."], "structure": {"origin_choice": 2, "cell": {"a": 4.467, "c": 10.436}, "sites": [["La", "2c", 0.25, 0.25, 0.2507], ["Au", "2a", 0.75, 0.25, 0], ["Au", "2c", 0.25, 0.25, 0.6282], ["Ga", "2b", 0.75, 0.25, 0.5], ["Ga", "2c", 0.25, 0.25, 0.8699]], "relaxed_in": "r²SCAN", "starting_structure": "a calculated one from the Alexandria database"}, "values": {"mean_charges_e": {"La": 1.65, "Au": -1.14, "Ga": 0.31}, "charges_of_unlike_sites_e": {"Au1": -0.93, "Au2": -1.35}, "mean_basin_volumes_Å3": {"La": 22.4, "Au": 25.1, "Ga": 15.7}}, "ground_state": {"method": "r²SCAN", "program": "our DFT code", "energy_above_hull_meV_per_atom": 0, "magnetic_order": "none"}, "run_times": {"this_property": ["Our DFT code, r²SCAN single point with Bader charges (10 atoms, 432 k-points): 31 s on 4 vCPUs (AMD EPYC)."]}}